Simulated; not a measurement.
{"property": "core-level binding energies and their shifts (XPS)", "surface": "bare W(110)", "species": "SF6 (sulfur hexafluoride), after a reaction on the surface. It is split into FS (bonded to the surface's W) and 5 × F (bonded to the surface's W). Within the adsorbate 5 S–F bonds opened.", "series": ["Core levels of the products of the adsorption of fluorinating gases on bare W(110), changing the gas", "Core levels of the products of the adsorption of compounds of S on bare W(110), changing the ligands", "Core levels of the products of the adsorption of the compounds MF6 on bare W(110), changing the central atom M", "Core levels of the products of the adsorption of SF6 on the close-packed faces of bare metals, changing the metal", "Core levels of the products of the adsorption of SF6 on the metals, nitrides and oxides that meet in selective deposition, changing the surface"], "slab": "The slab was cut from the bulk crystal, with 4 atomic layers. The lowest 2 are held at the bulk's places. Here its cell has 64 W, S and 6 F in all, on 1.13 nm², which makes 0.88 of the added species per nm².", "definition": "A binding energy is the energy that takes one electron out of that atom's core shell, with the other electrons relaxed and the nuclei held, as in the main line of an X-ray photoelectron spectrum (XPS). It counts from the Fermi level. For a shift from a gas, the clean face's work function is added. A shift is this line less the other, so that a positive one is a higher binding energy. Its initial-state part is the change in the depth of the shell's Kohn–Sham level without a hole, and its final-state part is the rest, which is negative where the hole is better screened. Satellites, multiplets and vibrations are left out.", "method": "Plane-wave PAW DFT in VASP 6.6.1, in r²SCAN, RPBE and PBEsol, all on that one structure, with a cutoff of 450 eV, real-space projectors, Gaussian smearing of 0.15 eV, a Γ-centred 3×3 mesh, and the Coulomb kernel cut off across the vacuum. The PAW files are W_sv_GW, S_GW and F. Each energy is the difference of two self-consistent total energies, with and without the hole (ΔSCF). The hole is spherical and has no spin, and the rest of the core is frozen. The runs have no spin. The electron goes to the Fermi level. Our own classical correction, for a charge and its mirror image with the calculated dipole, takes out the repulsion of the hole's periodic images. Charges are Bader's, from critic2, and count the hole's own. They're only a rough guide to a shift, since a hole makes its atom's basin swell, and the border between two atoms of one element moves easily. So a species' gain of Bader electrons overstates what the hole draws from the slab, most of all where its atom is bonded to the surface. A bond here is a distance within about 0.4 Å of the sum of two covalent radii.", "scale": "The calculation gives only differences, so each functional is made to match one measured line of each element, which no shift depends on: S 2p3/2 at 170.2 eV in H2S gas (as given by Jolly, 1980); F 1s at 694.31 eV in HF gas (as given by Beach, 1985); W 4f7/2 at 31.4 eV from the Fermi level in tungsten (as given by the X-Ray Data Booklet).", "known_errors": "Our lab check was on faces of metals, clean and with atoms or small molecules. r²SCAN missed 19 measured shifts of the substrate's own top atoms by 0.07 eV on average, or 20% of their mean size (RPBE by 0.06 eV and PBEsol by 0.06 eV), and by 0.1 at most, and had the right sign in 15 of the 15 of 0.2 eV or more. It missed 34 binding energies by 0.20 eV on average, or 0.05% (RPBE by 0.26 eV and PBEsol by 0.27 eV), and by 0.7 at most. In a change of those from one species or surface to another it missed by 0.29 eV, or 23% of the changes' mean size. That met our own marks. It had no case like this one, with such a species on this sort of substrate, so these values' errors may be larger. On the molecules by which we chose the PAW files, r²SCAN's shifts differed on average from those of all-electron PySCF, whose whole core relaxes, by 0.29 eV for S (6%; 6 molecules; 0.05 eV in the final-state part alone), 0.03 eV for F (3%; 8 molecules; 0.01 eV in the final-state part alone) and 0.07 eV for W (1%; 4 molecules; 0.03 eV in the final-state part alone). In tests on Al, Cu or Ru, a line moved by 0.02 eV on average and 0.07 at most with the holes twice as far apart, at the same coverage (6 holes, in PBEsol); by 0.01 eV on average and 0.02 at most with a finer k-mesh (6 holes, in PBEsol); by 0.04 eV on average and 0.14 at most with a cutoff of 600 eV and exact projectors (6 holes, in r²SCAN). At the top of a tall species the holes' distance moved one by 0.11 eV. No thicker slab of a metal was tested. No shift of a surface species from a free molecule was checked against measurements, and such a one also has the error of the face's vacuum level. The lines are for this coverage, and include the field of the species in the other cells. In three PBEsol tests outside metals, a quarter of the coverage moved a line by 0.14 to 0.37 eV, or 14 to 27% of the species' change to the vacuum level. A line also depends on its structure: bonds 0.02 Å shorter moved one molecule's Hf 4f by 0.22 eV.", "substrate": {"about": "Its own lines are of a hole in a supercell of 64 atoms of the bulk crystal, at the slab's calculated lattice. The scales' crystals have lattices of their own, so even a pure metal's line can differ a little from the one that sets its scale.", "binding_energy_eV": {"W 4f7/2": {"r²SCAN": 31.39, "RPBE": 31.39, "PBEsol": 31.39}}, "clean_face's_work_function_eV": {"r²SCAN": 4.92, "RPBE": 4.68, "PBEsol": 4.92}, "work_function_with_the_species_in_r²SCAN_eV": 5.67}, "lines": [{"line": "S 2p3/2", "atom": "S1", "which_is": "S in FS, bonded to F, and to 3 W of the surface", "atoms_like_it_with_itself": 1, "bond_lengths_ang": {"F": [1.72], "surface W": [2.4, 2.41, 2.41]}, "height_over_the_clean_face's_outermost_heavy_atom_ang": 1.7, "binding_energy_eV": {"r²SCAN": 162.71, "RPBE": 162.75, "PBEsol": 162.82}, "shifts": [{"from": "free SF6's S bonded to 6 F", "eV": {"r²SCAN": -12.46, "RPBE": -12.13, "PBEsol": -11.83}, "initial-state_part_in_r²SCAN_eV": -8.04, "final-state_part_in_r²SCAN_eV": -4.42}], "in_r²SCAN": {"bader_charge_without_and_with_the_hole_e": [-0.24, -0.29], "species'_gain_of_bader_electrons_with_the_hole": 0.98, "correction_for_the_hole's_images_already_included_eV": 0.0}}, {"line": "F 1s", "atom": "F2", "which_is": "F, bonded to 3 W of the surface", "atoms_like_it_with_itself": 2, "bond_lengths_ang": {"surface W": [2.1, 2.25, 2.43]}, "height_over_the_clean_face's_outermost_heavy_atom_ang": 1.5, "binding_energy_eV": {"r²SCAN": 684.64, "RPBE": 684.62, "PBEsol": 684.73}, "shifts": [{"from": "free SF6's F bonded to S", "eV": {"r²SCAN": -5.33, "RPBE": -5.29, "PBEsol": -5.15}, "initial-state_part_in_r²SCAN_eV": -0.92, "final-state_part_in_r²SCAN_eV": -4.41}], "in_r²SCAN": {"bader_charge_without_and_with_the_hole_e": [-0.74, -0.09], "species'_gain_of_bader_electrons_with_the_hole": 0.41, "range_of_the_like_atoms'_initial-state_shifts_from_this_one_eV": [0.0, 0.21], "correction_for_the_hole's_images_already_included_eV": 0.0}}, {"line": "F 1s", "atom": "F3", "which_is": "F, bonded to 2 W of the surface", "atoms_like_it_with_itself": 1, "bond_lengths_ang": {"surface W": [2.11, 2.11]}, "height_over_the_clean_face's_outermost_heavy_atom_ang": 1.6, "binding_energy_eV": {"r²SCAN": 684.45, "RPBE": 684.45, "PBEsol": 684.56}, "shifts": [{"from": "free SF6's F bonded to S", "eV": {"r²SCAN": -5.51, "RPBE": -5.46, "PBEsol": -5.32}, "initial-state_part_in_r²SCAN_eV": -1.31, "final-state_part_in_r²SCAN_eV": -4.2}], "in_r²SCAN": {"bader_charge_without_and_with_the_hole_e": [-0.71, -0.06], "species'_gain_of_bader_electrons_with_the_hole": 0.43, "correction_for_the_hole's_images_already_included_eV": 0.0}}, {"line": "F 1s", "atom": "F4", "which_is": "F, bonded to W of the surface", "atoms_like_it_with_itself": 2, "bond_lengths_ang": {"surface W": [1.88]}, "height_over_the_clean_face's_outermost_heavy_atom_ang": 2.1, "binding_energy_eV": {"r²SCAN": 683.5, "RPBE": 683.58, "PBEsol": 683.65}, "shifts": [{"from": "free SF6's F bonded to S", "eV": {"r²SCAN": -6.47, "RPBE": -6.33, "PBEsol": -6.23}, "initial-state_part_in_r²SCAN_eV": -2.18, "final-state_part_in_r²SCAN_eV": -4.29}], "in_r²SCAN": {"bader_charge_without_and_with_the_hole_e": [-0.65, -0.02], "species'_gain_of_bader_electrons_with_the_hole": 0.43, "correction_for_the_hole's_images_already_included_eV": -0.01}}, {"line": "F 1s", "atom": "F5", "which_is": "F in FS, bonded to S", "atoms_like_it_with_itself": 1, "bond_lengths_ang": {"S": [1.72]}, "height_over_the_clean_face's_outermost_heavy_atom_ang": 3.2, "binding_energy_eV": {"r²SCAN": 682.83, "RPBE": 682.91, "PBEsol": 682.98}, "shifts": [{"from": "free SF6's F bonded to S", "eV": {"r²SCAN": -7.13, "RPBE": -7.0, "PBEsol": -6.9}, "initial-state_part_in_r²SCAN_eV": -2.35, "final-state_part_in_r²SCAN_eV": -4.78}], "in_r²SCAN": {"bader_charge_without_and_with_the_hole_e": [-0.6, 0.0], "species'_gain_of_bader_electrons_with_the_hole": 0.84, "correction_for_the_hole's_images_already_included_eV": -0.03}}, {"line": "W 4f7/2", "atom": "W6", "which_is": "surface W bonded to 10 W, and to 2 F of the species", "atoms_like_it_with_itself": 1, "bond_lengths_ang": {"W": "2.66 to 3.28", "species F": [2.11, 2.37]}, "height_over_the_clean_face's_outermost_heavy_atom_ang": 0.0, "binding_energy_eV": {"r²SCAN": 31.55, "RPBE": 31.54, "PBEsol": 31.55}, "shifts": [{"from": "the substrate's own line", "eV": {"r²SCAN": 0.16, "RPBE": 0.14, "PBEsol": 0.15}, "initial-state_part_in_r²SCAN_eV": 0.39, "final-state_part_in_r²SCAN_eV": -0.23}], "in_r²SCAN": {"bader_charge_without_and_with_the_hole_e": [0.39, -0.12], "correction_for_the_hole's_images_already_included_eV": 0.0}}, {"line": "W 4f7/2", "atom": "W7", "which_is": "surface W bonded to 10 W, and to S and F of the species", "atoms_like_it_with_itself": 1, "bond_lengths_ang": {"W": "2.68 to 3.18", "species S": [2.41], "species F": [2.43]}, "height_over_the_clean_face's_outermost_heavy_atom_ang": 0.0, "binding_energy_eV": {"r²SCAN": 31.4, "RPBE": 31.39, "PBEsol": 31.39}, "shifts": [{"from": "the substrate's own line", "eV": {"r²SCAN": 0.01, "RPBE": -0.01, "PBEsol": 0.0}, "initial-state_part_in_r²SCAN_eV": 0.19, "final-state_part_in_r²SCAN_eV": -0.18}], "in_r²SCAN": {"bader_charge_without_and_with_the_hole_e": [0.34, -0.2], "correction_for_the_hole's_images_already_included_eV": 0.0}}, {"line": "W 4f7/2", "atom": "W8", "which_is": "surface W bonded to 10 W, and to F of the species", "atoms_like_it_with_itself": 5, "bond_lengths_ang": {"W": "2.62 to 3.19", "species F": [2.25]}, "height_over_the_clean_face's_outermost_heavy_atom_ang": 0.0, "binding_energy_eV": {"r²SCAN": 31.35, "RPBE": 31.34, "PBEsol": 31.36}, "shifts": [{"from": "the substrate's own line", "eV": {"r²SCAN": -0.04, "RPBE": -0.05, "PBEsol": -0.03}, "initial-state_part_in_r²SCAN_eV": 0.12, "final-state_part_in_r²SCAN_eV": -0.16}], "in_r²SCAN": {"bader_charge_without_and_with_the_hole_e": [0.16, -0.39], "range_of_the_like_atoms'_initial-state_shifts_from_this_one_eV": [-0.11, 0.03], "correction_for_the_hole's_images_already_included_eV": 0.0}}, {"line": "W 4f7/2", "atom": "W9", "which_is": "surface W bonded to 10 W, and to F of the species", "atoms_like_it_with_itself": 2, "bond_lengths_ang": {"W": "2.69 to 3.25", "species F": [1.88]}, "height_over_the_clean_face's_outermost_heavy_atom_ang": 0.2, "binding_energy_eV": {"r²SCAN": 31.79, "RPBE": 31.76, "PBEsol": 31.76}, "shifts": [{"from": "the substrate's own line", "eV": {"r²SCAN": 0.4, "RPBE": 0.37, "PBEsol": 0.37}, "initial-state_part_in_r²SCAN_eV": 0.51, "final-state_part_in_r²SCAN_eV": -0.11}], "in_r²SCAN": {"bader_charge_without_and_with_the_hole_e": [0.55, 0.0], "range_of_the_like_atoms'_initial-state_shifts_from_this_one_eV": [0.0, 0.11], "correction_for_the_hole's_images_already_included_eV": 0.0}}, {"line": "W 4f7/2", "atom": "W10", "which_is": "surface W bonded to 10 W, and to S of the species", "atoms_like_it_with_itself": 2, "bond_lengths_ang": {"W": "2.66 to 3.18", "species S": [2.4]}, "height_over_the_clean_face's_outermost_heavy_atom_ang": 0.0, "binding_energy_eV": {"r²SCAN": 31.19, "RPBE": 31.2, "PBEsol": 31.21}, "shifts": [{"from": "the substrate's own line", "eV": {"r²SCAN": -0.2, "RPBE": -0.19, "PBEsol": -0.18}, "initial-state_part_in_r²SCAN_eV": -0.09, "final-state_part_in_r²SCAN_eV": -0.11}], "in_r²SCAN": {"bader_charge_without_and_with_the_hole_e": [0.24, -0.35], "correction_for_the_hole's_images_already_included_eV": 0.0}}], "agreement_of_the_functionals": {"shifts_whose_sign_they_agree_on": 8, "shifts_whose_sign_they_disagree_on": 0, "other_shifts_within_0.1_eV_of_zero_in_one_or_more": 2, "their_mean_span": "0.15 eV, or 4% of the shifts' mean size"}, "clean_face's_top_atoms'_binding_energies_in_r²SCAN_eV": ["W bonded to 10 W, 0.0 Å deep: 31.16", "W bonded to 14 W, 2.2 Å deep: 31.40"], "structure": {"about": "In Å, with z along the outward normal. The atoms with lines are numbered, and the rest of the species and the slab's nearest atoms follow.", "cell_ang": [[10.951, 0.0, 0.0], [-3.65, 10.325, 0.0], [0.0, 0.0, 20.0]], "atoms": ["S1 0.00 0.00 0.00", "F2 -3.11 -1.90 -0.24", "F3 3.39 0.21 -0.13", "F4 2.38 4.11 0.37", "F5 0.65 -0.46 1.52", "W6 3.08 1.60 -1.69", "W7 -1.39 -0.99 -1.70", "W8 -3.19 -3.58 -1.74", "W9 2.21 4.19 -1.51", "W10 0.42 1.63 -1.72", "F -2.49 1.68 0.41", "F 4.78 2.54 -0.33", "W -2.36 1.67 -1.46", "W -4.21 -0.93 -1.75", "W 4.12 -1.01 -1.68", "W 5.98 1.57 -1.78", "W 4.99 4.27 -1.73", "W 1.31 -1.05 -1.73", "W 2.25 0.33 -3.88", "W -4.13 -4.85 -3.89", "W -2.32 -2.28 -3.90", "W -0.51 0.32 -3.87", "W -0.47 4.17 -1.77", "W 1.35 2.91 -3.91", "W 4.05 2.92 -3.86", "W -0.44 -3.59 -1.76", "W 1.31 6.79 -1.77", "W -1.40 -4.84 -3.91", "W -1.38 2.89 -3.91", "W 0.42 -2.27 -3.90", "W -3.21 0.30 -3.90", "W -5.05 -2.26 -3.90", "W 4.97 0.33 -3.89", "W 0.46 5.46 -3.89", "W 0.46 -6.12 -1.78"]}, "run_times": ["the ground state of a slab in VASP, in PBEsol and then RPBE and then r²SCAN (71 atoms): 3,792 s on 16 vCPUs (AMD EPYC).", "a core hole of a slab in VASP, in PBEsol and then RPBE and then r²SCAN, 10 runs (71 atoms): 3,450 to 10,641 s each on 16 vCPUs (AMD EPYC, Intel Xeon)."]}